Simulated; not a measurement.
{"formula": "CuH", "space_group": "P6_3mc", "property": "the elastic constants, and the bulk, shear and Young's moduli", "method": {"name": "small strains, starting from the crystal as relaxed in r²SCAN", "program": "VASP 6.6.1", "run_in": "r²SCAN", "as_run": ["VASP strained the relaxed crystal, in r²SCAN."], "in_general": "The cell is strained slightly along each independent direction, its atoms are relaxed, and the elastic constants are read from the stresses, in the ground state's own method and magnetic order. The moduli are Hill's means for a dense polycrystal at 0 K. They say how a perfect crystal gives at first, and nothing of when it yields or breaks. Our DFT code, VASP or ABINIT gives the forces and stresses, and our own scripts fit the constants to them. Outside our DFT code they also relax the atoms, and they correct VASP's stress for its cutoff."}, "notes": ["VASP strained the relaxed crystal, in r²SCAN."], "values": {"bulk_modulus_in_GPa": 119, "shear_modulus_in_GPa": 37, "Young's_modulus_in_GPa": 100}, "structure": {"cell": {"a": 2.828, "c": 4.532}, "sites": [["Cu", "2b", "1/3", "2/3", 0], ["H", "2b", "1/3", "2/3", 0.3802]], "relaxed_in": "r²SCAN", "starting_structure": "a measured one from the Crystallography Open Database"}, "notes_on_the_results": {"notes": ["Elastic constants in GPa (atoms relaxed under strains of about 1%, x along a and y in the plane of a and b): C₁₁ = 167, C₁₂ = 93.4, C₁₃ = 95.6, C₃₃ = 169, C₄₄ = 37.7.", "A polycrystal, by Hill's mean: bulk modulus 119 GPa, shear modulus 36.9 GPa, Young's modulus 100 GPa, Poisson's ratio 0.36."]}, "run_times": {"this_calculation": ["The learned potential PET-OMat, finite-difference Hessian to precondition DFT's relaxation, 4 runs (4 atoms): 10 to 11 s each on 4 vCPUs (AMD EPYC), summing to 42 s.", "VASP, r²SCAN relaxation in a fixed cell for the elastic constants, 2 runs (4 atoms, 2,025 k-points): 1.9 min (2 steps) and 2.3 min (3 steps) on 4 vCPUs (AMD EPYC).", "VASP, r²SCAN relaxation in a fixed cell for the elastic constants, 2 runs (4 atoms, 2,025 k-points, 4 steps): 2.5 to 4.1 min each on 16 vCPUs (Intel Xeon).", "Together these used 2.1 vCPU-hours."]}}